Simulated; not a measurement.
{"formula": "Y2ScTe4", "space_group": "C2/m", "property": "Bader charges", "method": {"name": "r²SCAN+rVV10, with Bader's analysis of the density", "program": "our DFT code", "known_error": "In our tests on over 100 crystals, our DFT code's and VASP's mean charges of an element differed by 0.01 e in the median, and by about 0.3 e at most, in perchlorates, where our DFT code's match a calculation with all the electrons."}, "notes": ["Sites are numbered by element in the order of the structure's list, and are given only where an element's atoms differ by 0.05 e or more.", "A Bader charge is not an oxidation state: in a salt it's usually smaller, and in an alloy it also counts how the atoms share the space.", "Our own script averages the atoms' charges, and gives any maximum of the density on a bond between two like atoms of a non-metal or metalloid to those atoms.", "Electrons between the atoms, as in an electride, count as an atom's unless the density has a maximum there.", "The values leave out spin–orbit coupling."], "caution": "The crystal's structure or ground state is in some doubt; see the notes after the results.", "structure": {"cell": {"a": 15.623, "b": 4.276, "c": 7.52, "beta": 118.29}, "sites": [["Y", "4i", 0.2581, 0, 0.2726], ["Sc", "2a", 0, 0, 0], ["Te", "4i", 0.1132, 0, 0.4401], ["Te", "4i", 0.3761, 0, 0.036]], "relaxed_in": "r²SCAN+rVV10", "starting_structure": "a calculated one from the Alexandria database"}, "values": {"mean_charges_e": {"Y": 1.79, "Sc": 1.55, "Te": -1.28}, "charges_of_unlike_sites_e": {"Te1": -1.25, "Te2": -1.32}, "mean_basin_volumes_Å3": {"Y": 16.5, "Sc": 12.7, "Te": 43.9}}, "ground_state": {"method": "r²SCAN+rVV10", "program": "our DFT code", "energy_above_hull_meV_per_atom": 23, "magnetic_order": "antiferromagnetic"}, "notes_on_the_results": {"notes": ["The remaining notes are on the crystal's structure and ground state.", "DFT often gives a metal weak moments that the real one lacks, so this one's may not be real."]}, "run_times": {"this_property": ["Our DFT code, r²SCAN+rVV10 single point with Bader charges (14 atoms, 240 k-points, spin-polarised): 96 s on 16 vCPUs (AMD EPYC)."]}}